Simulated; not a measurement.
{"formula": "Na2UF6", "space_group": "P321", "property": "relaxed structure and formation energy", "method": {"name": "r²SCAN+U (U = 1 eV on uranium)", "program": "dft", "known_error": "On oxides and halides of Ce and uranium in our tests, it missed measured formation enthalpies by 0.04 eV per atom on average."}, "notes": ["A learned potential took the relaxation's first steps, and DFT finished it. No distortion of lower symmetry was looked for, except any that an order of spins or orbitals brings, so the crystal may be unstable against one.", "The values with spin–orbit coupling rest on a further run, with no atom moved and the spins started along c. All the others leave it out.", "The hull is built from a list of measured and predicted phases of these elements, in the same method. Most of those were relaxed by a learned potential and then loosely by DFT, which in a few left the potential's cell as it was.", "The energies of the metals with a U, and of O₂, F₂ and Cl₂, each have a shift that is fitted to measured formation enthalpies.", "In our tests on fluorides of Cr and Co, the method favoured the metal's higher valence by about 0.2 eV per metal atom, which bears on the energy above the hull.", "A label such as F1 counts that element's sites, in the structure's order.", "The formation energy is relative to bcc Na, uranium's fitted energy and F₂'s fitted energy.", "A real form can lie above another if it is made at high pressure or temperature. DFT can also misrank two forms, as r²SCAN puts rutile above anatase, and hcp Co above bcc.", "The moments on uranium are the spins alone, without the orbital moment, which opposes the spin and is usually as large or larger. The real moments on uranium, and their order, may be quite different, or they may vanish.", "Uranium has no stable isotope, so this crystal is radioactive.", "Its gap is called direct or indirect in the zone of the magnetic cell, which is twice as large as the crystal's primitive cell and folds its bands.", "The formation energy isn't corrected for spin–orbit coupling.", "In our tests on UO₂, CeO₂ and CeF₃, the gap in r²SCAN+U was about 1 to 3 eV too narrow (against the measured gaps in Chen and Kaltsoyannis, J. Phys. Chem. C 126, 11426, 2022; Lukens et al., Chemical Science, 2023; and Itoh et al., Journal of Luminescence, 2009).", "With spin–orbit coupling a gap in r²SCAN+U is usually too narrow, so it needn't be nearer the real one than the gap without.", "r²SCAN+U can choose the wrong magnetic order, or give one to a crystal that really has none."], "caution": "Some of these results are doubtful; see the notes after them.", "structure": {"cell": {"a": 5.935, "c": 3.744}, "sites": [["Na", "2d", "1/3", "2/3", 0.4282], ["U", "1a", 0, 0, 0], ["F", "3e", 0.6241, 0, 0], ["F", "3f", 0.2526, 0, 0.5]], "relaxed_in": "r²SCAN+U (U = 1 eV on uranium)", "before_relaxation": {"source": "a calculated one from the Materials Project", "space_group": "P321", "cell": {"a": 5.896, "c": 3.73}, "sites": [["Na", "2d", "1/3", "2/3", 0.4257], ["U", "1a", 0, 0, 0], ["F", "3e", 0.6207, 0, 0], ["F", "3f", 0.2504, 0, 0.5]]}}, "values": {"formation_energy_eV_per_atom": -3.601, "energy_above_hull_meV_per_atom": 18, "band_gap_eV": 1.81, "gap_is_direct": true, "least_direct_gap_eV": 1.81, "density_g_per_cm3": 5.79, "volume_Å3_per_atom": 12.69, "magnetic_order": "antiferromagnetic", "kind_of_order_is_decided_in_this_method": true, "net_moment_μB_per_formula_unit": 0.0, "band_gap_with_spin_orbit_eV": 1.6, "dimensions_of_bonding": 3, "is_polar": false, "nearest_neighbours_Å": {"U–F": 2.23, "Na–F": 2.27}, "neighbours": {"Na": "9 F (3 at 2.27, 3 at 2.46 and 3 at 2.84 Å)", "U": "9 F (3 at 2.23 and 6 at 2.40 Å)", "F1": "1 U at 2.23 Å and 4 Na (2 at 2.46 and 2 at 2.84 Å)", "F2": "2 Na at 2.27 Å and 2 U at 2.40 Å"}, "shortest_distances_of_other_pairs_Å": {"Na–Na": 3.47, "U–U": 3.74, "Na–U": 3.78}, "lowest_mixture_of_other_formulas": [{"formula": "NaUF5", "space_group": "Pnma", "share_of_atoms": 0.778, "formation_energy_eV_per_atom": -3.773, "structure_is_from": "OQMD"}, {"formula": "NaF", "space_group": "Fm-3m", "share_of_atoms": 0.222, "formation_energy_eV_per_atom": -2.962, "structure_is_from": "the Materials Project"}], "energy_above_that_mixture_meV_per_atom": -8}, "measured": ["Measured: density 5.74 g/cm³ (β2, hexagonal, X-ray diffraction).", "Measured on Na2UF6 (P3): volume 13.01 Å³/atom (diffraction)."], "notes_on_the_results": {"notes": ["The lowest orders that were compared lie within 1 meV per magnetic atom of each other, so in this method the crystal would order only below about 10 K, if at all, unless other pairs of spins couple more strongly.", "Through its 9 F, Na shares faces with 5 Na, edges with 6 U, and corners with 6 Na. Through its 9 F, U shares faces with 2 U, and edges with 12 Na.", "The crystal lies 18 meV per atom above another structure of this formula, a measured one (COD 1001038) in space group P3. That structure has a formation energy of −3.619 eV per atom and 12.8 Å³ per atom, and is listed with 18 atoms in its primitive cell. On its own mesh of k-points, that structure's gap is 2.1 eV in r²SCAN+U (a full calculation may find another magnetic order, and a gap that differs by about 1 eV).", "The relaxed crystal is itself among the listed phases, one from the Materials Project, and the Materials Project or the COD lists a sample in its space group.", "An order of the f orbitals strains the crystal by up to 0.7% and shifts atoms by up to 0.02 Å, which is averaged out in the structure that is given. Before that averaging, U has 9 F at 2.22 to 2.42 Å.", "Occupations of the f shells' natural orbitals, out of 1 for each spin, with U = 1 eV on uranium: U, majority 0.99 × 2, 0.07, 0.06 × 2, 0.05 × 2 and minority 0.06, 0.05 × 2, 0.04 × 3, 0.03. These 5f orbitals are found without spin–orbit coupling, which would mix them, so the real states are combinations of them.", "The electrons with a U may settle in several states, and this is the lowest that a search found in this cell. The orbitals with a U have less symmetry than the starting structure, and the atoms were free to follow."]}, "run_times": {"relaxation_and_ground_state": ["r²SCAN+U single point, 20 runs: from 9 s (9 atoms, 80 k-points, light settings) to 4.0 min (9 atoms, 72 k-points, spin-polarised) on 4 vCPUs (AMD EPYC), summing to 15 min.", "r²SCAN+U single point, 3 runs (spin-polarised, light settings): from 11 s (18 atoms, 40 k-points) to 24 s (36 atoms, 24 k-points) on 16 vCPUs (AMD EPYC), summing to 48 s.", "r²SCAN+U search for the lowest filling of the orbitals, 3 runs (spin-polarised, light settings): from 22 s (18 atoms, 16 k-points) to 2.5 min (9 atoms, 36 k-points) on 4 vCPUs (AMD EPYC), summing to 3.5 min.", "r²SCAN+U relaxation (9 atoms, 72 k-points, spin-polarised, 9 steps): 3.3 min on 4 vCPUs (AMD EPYC).", "r²SCAN+U relaxation, 5 runs (spin-polarised): from 56 s (9 atoms, 320 k-points, 2 steps) to 95 s (9 atoms, 80 k-points, 12 steps) on 16 vCPUs (AMD EPYC), summing to 6.5 min.", "r²SCAN+U single point with band energies, 2 runs (18 atoms, 160 k-points, spin-polarised): 32 s (bands at 27 k-points) and 43 s (bands at 90 k-points) on 16 vCPUs (AMD EPYC).", "r²SCAN+U single point with band energies (18 atoms, 36 k-points, bands at 11 k-points, spin-polarised): 47 s on 4 vCPUs (AMD EPYC).", "r²SCAN+U+SOC single point with band energies, 2 runs (18 atoms, 36 k-points): 83 s (bands at 11 k-points) and 4.9 min (with a search for the band edges over many further k-points) on 16 vCPUs (AMD EPYC).", "Together these used 5.5 vCPU-hours."]}}